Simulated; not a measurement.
{"formula": "Ba2VOF6", "space_group": "Cc", "property": "infrared spectrum", "method": {"name": "r²SCAN+U (U = 1 eV on V), from the harmonic vibrations at Γ and the Born charges, with those charges from Berry phases, and with the electronic permittivity in HSE06", "program": "dft", "known_error": "In our tests of r²SCAN on 200 measured infrared and Raman lines of 41 crystals, half of the frequencies were within 1.6% and nine in ten within 7%, soft ones worst, but no intensity was compared with a measurement; none of those tests was on a magnet."}, "notes": ["In our tests HSE06's electronic permittivity was 5% below the measured one in MnO, and 7 to 25% below PBEsol+U's in four oxides.", "By symmetry, the optical modes are 28A′ + 29A″, seen in both Raman and infrared spectra.", "Only a few kinds of bond are examined in naming a mode's motion, so it may also stretch others.", "The lines are at their harmonic, transverse frequencies. Stability away from Γ wasn't calculated. Intensities are areas, averaged over directions and for a mole of the formula as it's written. A relative one has the largest as 100. Brackets give the direction of the field that is absorbed. Only the main shares of the kinetic energy are given.", "The remaining notes are on the crystal's structure and ground state.", "In our tests on five chlorides and bromides, the gap in r²SCAN with a U was up to 1.5 eV too narrow. We have tested no fluoride, whose gap may be several eV too narrow.", "r²SCAN+U can choose the wrong magnetic order, or give one to a crystal that really has none.", "A U can give moments to a compound with one d electron that really has none, as it does the metal SrVO₃, and VO₂, whose ions really pair."], "caution": "The crystal's structure or ground state is in some doubt; see the notes after the results.", "values": {"infrared_active_lines": 57, "strongest_line_cm-1": 807, "its_intensity_km_per_mol": 1371, "total_intensity_km_per_mol": 4080, "highest_polar_longitudinal_frequency_cm-1": 995, "lines": [{"frequency_cm-1": 68, "symmetry": "A″ (∥ b)", "relative_intensity": 0, "raman_active": true, "kinetic_energy": "Ba 83%"}, {"frequency_cm-1": 71, "symmetry": "A′ (⊥ b)", "relative_intensity": 2, "raman_active": true, "kinetic_energy": "Ba 82%"}, {"frequency_cm-1": 81, "symmetry": "A′ (⊥ b)", "relative_intensity": 3, "raman_active": true, "kinetic_energy": "Ba 47%, F 34%"}, {"frequency_cm-1": 84, "symmetry": "A″ (∥ b)", "relative_intensity": 0, "raman_active": true, "kinetic_energy": "Ba 67%, F 20%"}, {"frequency_cm-1": 93, "symmetry": "A″ (∥ b)", "relative_intensity": 0, "raman_active": true, "kinetic_energy": "Ba 81%"}, {"frequency_cm-1": 95, "symmetry": "A′ (⊥ b)", "relative_intensity": 0, "raman_active": true, "kinetic_energy": "Ba 78%"}, {"frequency_cm-1": 99, "symmetry": "A′ (⊥ b)", "relative_intensity": 1, "raman_active": true, "kinetic_energy": "Ba 85%"}, {"frequency_cm-1": 100, "symmetry": "A″ (∥ b)", "relative_intensity": 0, "raman_active": true, "kinetic_energy": "Ba 57%, F 29%"}, {"frequency_cm-1": 111, "symmetry": "A″ (∥ b)", "relative_intensity": 8, "raman_active": true, "kinetic_energy": "Ba 42%, F 39%"}, {"frequency_cm-1": 112, "symmetry": "A″ (∥ b)", "relative_intensity": 0, "raman_active": true, "kinetic_energy": "F 70%, Ba 27%"}, {"frequency_cm-1": 113, "symmetry": "A′ (⊥ b)", "relative_intensity": 7, "raman_active": true, "kinetic_energy": "Ba 37%, F 30%, V 19%"}, {"frequency_cm-1": 124, "symmetry": "A″ (∥ b)", "relative_intensity": 0, "raman_active": true, "kinetic_energy": "Ba 63%, F 24%"}, {"frequency_cm-1": 131, "symmetry": "A′ (⊥ b)", "relative_intensity": 0, "raman_active": true, "kinetic_energy": "Ba 81%, F 17%"}, {"frequency_cm-1": 136, "symmetry": "A′ (⊥ b)", "relative_intensity": 5, "raman_active": true, "kinetic_energy": "F 77%, Ba 18%"}, {"frequency_cm-1": 136, "symmetry": "A″ (∥ b)", "relative_intensity": 2, "raman_active": true, "kinetic_energy": "Ba 72%, F 21%"}, {"frequency_cm-1": 138, "symmetry": "A′ (⊥ b)", "relative_intensity": 2, "raman_active": true, "kinetic_energy": "F 65%, V 19%"}, {"frequency_cm-1": 146, "symmetry": "A′ (⊥ b)", "relative_intensity": 3, "raman_active": true, "kinetic_energy": "F 78%"}, {"frequency_cm-1": 148, "symmetry": "A″ (∥ b)", "relative_intensity": 0, "raman_active": true, "kinetic_energy": "F 83%, Ba 16%"}, {"frequency_cm-1": 156, "symmetry": "A″ (∥ b)", "relative_intensity": 0, "raman_active": true, "kinetic_energy": "F 82%"}, {"frequency_cm-1": 159, "symmetry": "A′ (⊥ b)", "relative_intensity": 1, "raman_active": true, "kinetic_energy": "F 69%, O 22%"}, {"frequency_cm-1": 165, "symmetry": "A″ (∥ b)", "relative_intensity": 0, "raman_active": true, "kinetic_energy": "F 79%"}, {"frequency_cm-1": 171, "symmetry": "A′ (⊥ b)", "relative_intensity": 0, "raman_active": true, "kinetic_energy": "F 91%"}, {"frequency_cm-1": 184, "symmetry": "A″ (∥ b)", "relative_intensity": 0, "raman_active": true, "kinetic_energy": "F 81%"}, {"frequency_cm-1": 190, "symmetry": "A′ (⊥ b)", "relative_intensity": 11, "raman_active": true, "kinetic_energy": "F 86%"}, {"frequency_cm-1": 202, "symmetry": "A′ (⊥ b)", "relative_intensity": 6, "raman_active": true, "kinetic_energy": "F 94%"}, {"frequency_cm-1": 204, "symmetry": "A″ (∥ b)", "relative_intensity": 0, "raman_active": true, "kinetic_energy": "F 85%"}, {"frequency_cm-1": 206, "symmetry": "A′ (⊥ b)", "relative_intensity": 4, "raman_active": true, "kinetic_energy": "F 97%"}, {"frequency_cm-1": 207, "symmetry": "A″ (∥ b)", "relative_intensity": 4, "raman_active": true, "kinetic_energy": "F 88%"}, {"frequency_cm-1": 214, "symmetry": "A″ (∥ b)", "relative_intensity": 0, "raman_active": true, "kinetic_energy": "F 95%"}, {"frequency_cm-1": 219, "symmetry": "A′ (⊥ b)", "relative_intensity": 4, "raman_active": true, "kinetic_energy": "F 83%"}, {"frequency_cm-1": 220, "symmetry": "A″ (∥ b)", "relative_intensity": 9, "raman_active": true, "kinetic_energy": "F 89%"}, {"frequency_cm-1": 228, "symmetry": "A′ (⊥ b)", "relative_intensity": 7, "raman_active": true, "kinetic_energy": "F 92%"}, {"frequency_cm-1": 231, "symmetry": "A′ (⊥ b)", "relative_intensity": 1, "raman_active": true, "kinetic_energy": "F 86%"}, {"frequency_cm-1": 232, "symmetry": "A″ (∥ b)", "relative_intensity": 0, "raman_active": true, "kinetic_energy": "F 96%"}, {"frequency_cm-1": 251, "symmetry": "A″ (∥ b)", "relative_intensity": 1, "raman_active": true, "kinetic_energy": "F 89%"}, {"frequency_cm-1": 256, "symmetry": "A′ (⊥ b)", "relative_intensity": 1, "raman_active": true, "kinetic_energy": "F 89%"}, {"frequency_cm-1": 279, "symmetry": "A″ (∥ b)", "relative_intensity": 0, "raman_active": true, "kinetic_energy": "F 88%"}, {"frequency_cm-1": 284, "symmetry": "A′ (⊥ b)", "relative_intensity": 7, "raman_active": true, "kinetic_energy": "F 83%, V 15%"}, {"frequency_cm-1": 292, "symmetry": "A′ (⊥ b)", "relative_intensity": 10, "raman_active": true, "kinetic_energy": "F 75%, V 20%"}, {"frequency_cm-1": 300, "symmetry": "A″ (∥ b)", "relative_intensity": 0, "raman_active": true, "kinetic_energy": "F 73%, V 19%"}, {"frequency_cm-1": 306, "symmetry": "A″ (∥ b)", "relative_intensity": 0, "raman_active": true, "kinetic_energy": "F 71%, V 22%"}, {"frequency_cm-1": 328, "symmetry": "A′ (⊥ b)", "relative_intensity": 4, "raman_active": true, "kinetic_energy": "F 91%"}, {"frequency_cm-1": 337, "symmetry": "A″ (∥ b)", "relative_intensity": 0, "raman_active": true, "kinetic_energy": "F 78%, O 21%"}, {"frequency_cm-1": 354, "symmetry": "A′ (⊥ b)", "relative_intensity": 1, "raman_active": true, "kinetic_energy": "F 44%, O 43%"}, {"frequency_cm-1": 360, "symmetry": "A″ (∥ b)", "relative_intensity": 0, "raman_active": true, "kinetic_energy": "F 56%, O 38%"}, {"frequency_cm-1": 364, "symmetry": "A′ (⊥ b)", "relative_intensity": 0, "raman_active": true, "kinetic_energy": "O 65%, F 30%", "motion": "turns VO groups"}, {"frequency_cm-1": 375, "symmetry": "A″ (∥ b)", "relative_intensity": 0, "raman_active": true, "kinetic_energy": "O 52%, F 42%"}, {"frequency_cm-1": 419, "symmetry": "A′ (⊥ b)", "relative_intensity": 0, "raman_active": true, "kinetic_energy": "F 97%", "motion": "stretches V–F"}, {"frequency_cm-1": 446, "symmetry": "A″ (∥ b)", "relative_intensity": 3, "raman_active": true, "kinetic_energy": "F 95%", "motion": "stretches V–F"}, {"frequency_cm-1": 493, "symmetry": "A′ (⊥ b)", "relative_intensity": 20, "raman_active": true, "kinetic_energy": "F 65%, V 34%", "motion": "stretches V–F"}, {"frequency_cm-1": 510, "symmetry": "A″ (∥ b)", "relative_intensity": 0, "raman_active": true, "kinetic_energy": "F 58%, V 38%", "motion": "stretches V–F"}, {"frequency_cm-1": 514, "symmetry": "A″ (∥ b)", "relative_intensity": 25, "raman_active": true, "kinetic_energy": "F 55%, V 45%", "motion": "stretches V–F"}, {"frequency_cm-1": 523, "symmetry": "A′ (⊥ b)", "relative_intensity": 11, "raman_active": true, "kinetic_energy": "F 59%, V 41%", "motion": "stretches V–F"}, {"frequency_cm-1": 535, "symmetry": "A′ (⊥ b)", "relative_intensity": 12, "raman_active": true, "kinetic_energy": "F 83%, V 17%", "motion": "stretches V–F"}, {"frequency_cm-1": 539, "symmetry": "A″ (∥ b)", "relative_intensity": 8, "raman_active": true, "kinetic_energy": "F 62%, V 35%", "motion": "stretches V–F"}, {"frequency_cm-1": 807, "symmetry": "A′ (⊥ b)", "relative_intensity": 100, "raman_active": true, "kinetic_energy": "O 82%, V 17%", "motion": "stretches V–O"}, {"frequency_cm-1": 993, "symmetry": "A″ (∥ b)", "relative_intensity": 1, "raman_active": true, "kinetic_energy": "O 80%, V 19%", "motion": "stretches V–O"}]}, "structure": {"cell": {"a": 11.385, "b": 9.262, "c": 7.188, "beta": 126.37}, "sites": [["Ba", "4a", 0, 0.1222, 0], ["Ba", "4a", 0.1999, 0.3298, 0.657], ["V", "4a", 0.373, 0.0089, 0.5729], ["O", "4a", 0.3693, 0.0583, 0.7896], ["F", "4a", 0.0551, 0.4092, 0.173], ["F", "4a", 0.1864, 0.0867, 0.8867], ["F", "4a", 0.2799, 0.1827, 0.3917], ["F", "4a", 0.3153, 0.46, 0.0501], ["F", "4a", 0.4699, 0.1702, 0.1962], ["F", "4a", 0.4997, 0.3513, 0.8714]], "relaxed_in": "r²SCAN+U (U = 1 eV on V)", "starting_structure": "a guess, made by putting other elements into another crystal's structure, and relaxing or resizing it with learned potentials"}, "ground_state": {"method": "r²SCAN+U", "program": "dft", "energy_above_hull_meV_per_atom": 0, "magnetic_order": "ferromagnetic", "kind_of_order_is_decided_in_this_method": false}, "notes_on_the_results": {"notes": ["The Born charges, as means over directions and each element's atoms, are 2.70 for Ba, 4.11 for V, −2.00 for O and −1.25 for F. A line's dipole needn't follow from the mean Born charges, since their principal values run from 3.25 to 5.68 for V, from −4.12 to −0.85 for O and from −1.93 to −0.64 for F.", "The remaining notes are on the crystal's structure and ground state.", "The magnetic order is undecided, since the lowest states are too close to rank with confidence."]}, "run_times": {"this_property": ["r²SCAN+U finite-difference Γ-point phonons with their ground state (20 atoms, 45 k-points, spin-polarised): 8.3 min on 16 vCPUs (AMD EPYC).", "r²SCAN+U single point with Berry-phase polarisation, 61 runs (20 atoms, 4×4×4 k-mesh, spin-polarised): 14 to 31 s each on 16 vCPUs, summing to 25 min.", "HSE06 single point (20 atoms, 18 k-points, spin-polarised): 3.2 min on 16 vCPUs (AMD EPYC).", "HSE06 DFPT permittivity and Born charges with their ground state (20 atoms, 18 k-points, further k-points of its own for the field's response, spin-polarised): 4.5 min on 32 vCPUs (AMD EPYC).", "Together these used 12 vCPU-hours."]}}